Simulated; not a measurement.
{"formula": "MnCo2Ga8", "space_group": "Cmmm", "property": "magnetic moments under pressure", "method": {"name": "r²SCAN, from cells of slightly less and more volume with the shape and atoms relaxed, at 0 K", "program": "dft", "known_error": "In our tests of r²SCAN on three strongly magnetic metals, the net moment's fall with pressure was within 12% of the measured one in two of them, but three times too small in YFe₂, and in 29 crystals whose d ln m/d ln V was 1 or more, another meta-GGA found no magnetic order in half, and typically differed by a factor of two in the rest."}, "notes": ["The remaining notes are on the crystal's structure and ground state.", "r²SCAN puts the magnetic metals Cr, Fe and Co too low in energy beside many of their compounds, so one that has been made can seem unstable, most of all where that element is among its competing phases.", "r²SCAN can give a metal moments that are too large, or that the real one lacks, and can choose the wrong order."], "caution": "The crystal's structure or ground state is in some doubt; see the notes after the results.", "values": {"log_moment_slope_with_log_volume": 1.71, "hydrostatic_bulk_modulus_GPa": 88.3}, "structure": {"cell": {"a": 8.168, "b": 10.494, "c": 4.155}, "sites": [["Mn", "2a", 0, 0, 0], ["Co", "4i", 0, 0.2449, 0], ["Ga", "4j", 0, 0.132, 0.5], ["Ga", "4j", 0, 0.3815, 0.5], ["Ga", "8p", 0.236, 0.3756, 0]], "relaxed_in": "r²SCAN", "starting_structure": "a calculated one from the Alexandria database"}, "ground_state": {"method": "r²SCAN", "program": "dft", "energy_above_hull_meV_per_atom": 38, "magnetic_order": "antiferromagnetic", "kind_of_order_is_decided_in_this_method": false}, "notes_on_the_results": {"notes": ["With 2% less and more volume (steps of 0.02 in ln V), and the shape and atoms relaxed, in the same magnetic order, the pressure changes by +1.85 and −1.69 GPa, which is a bulk modulus of 88.3 GPa. Each 1% of volume changes a by 0.44%, b by 0.16% and c by 0.40%.", "The integral of the spin density's size, which is 0.50 μB per atom, changes by −3.51% when squeezed and by +3.31% when stretched, so d ln m/d ln V is 1.71.", "The remaining notes are on the crystal's structure and ground state.", "The magnetic order is undecided, since the lowest states are too close to rank with confidence.", "In its magnetic order, a distortion shifts atoms by up to 0.02 Å, which is averaged out in the structure that is given."]}, "run_times": {"this_property": ["r²SCAN relaxation in a fixed cell, 9 runs (22 atoms, 252 k-points, spin-polarised): from 54 s (2 steps) to 95 s (4 steps) on 16 vCPUs (AMD EPYC), summing to 12 min."]}}